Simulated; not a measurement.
{"formula": "SrCaMnGaO5", "space_group": "C2", "property": "magnetic ground state among collinear orders", "method": {"name": "r²SCAN+U (U = 1.7 eV on Mn)", "program": "dft", "known_error": "On oxides and halides with a U in our tests, it told rightly whether a magnet has a net moment or is an antiferromagnet in 158 of 184, missed measured ordered moments by 0.3 μB on average, and gave an order to 10 of 11 that really have none. Its competing phases and elements may have used one too. Put on one zero, their energies agreed within 0.13 meV per atom in nine of ten, but about one magnetic run in fifty ended in another state."}, "notes": ["The moments are spins alone, and a site's is that within a sphere whose radius is about 0.4 of its atom's shortest bond.", "A label such as Mn1 counts that element's sites, in the structure's order.", "In our tests on oxides, the gap in r²SCAN with a U missed measured ones by 0.5 eV on average, and was about as often too wide as too narrow."], "caution": "Some of these results are doubtful; see the notes after them.", "values": {"magnetic_order": "ferrimagnetic", "kind_of_order_is_decided_in_this_method": true, "net_moment_μB_per_formula_unit": 0.0, "site_moments_μB": {"Mn1": 3.24, "Mn2": -3.25, "O3": -0.04, "O4": 0.03}, "list_of_orders": [{"order": "parallel spins", "energy_meV_per_magnetic_atom": 0}, {"order": "spins opposed in none of the Mn1–Mn2 pairs at 3.88 Å, none of the Mn1–Mn1 pairs at 5.38 Å and all of the Mn1–Mn2 pairs at 7.69 Å", "energy_meV_per_magnetic_atom": 11.3}, {"order": "spins opposed in half of the Mn1–Mn2 pairs at 3.88 Å, all of the Mn1–Mn1 pairs at 5.38 Å and all of the Mn1–Mn2 pairs at 7.69 Å", "energy_meV_per_magnetic_atom": 19.6}, {"order": "the ground state's order (spins opposed in all of the Mn1–Mn2 pairs at 3.88 Å, none of the Mn1–Mn1 pairs at 5.38 Å and all of the Mn1–Mn2 pairs at 7.69 Å)", "energy_meV_per_magnetic_atom": 31}]}, "structure": {"cell": {"a": 16.668, "b": 5.318, "c": 5.486, "beta": 108.98}, "sites": [["Sr", "4c", 0.1153, 0, 0.0989], ["Ca", "4c", 0.1075, 0.5091, 0.6303], ["Mn", "2a", 0, 0.497, 0], ["Mn", "2b", 0, 0.9973, 0.5], ["Ga", "4c", 0.2498, 0.0369, 0.6825], ["O", "4c", 0.0076, 0.2517, 0.2631], ["O", "4c", 0.0076, 0.7443, 0.258], ["O", "4c", 0.1441, 0.9514, 0.6841], ["O", "4c", 0.1464, 0.4844, 0.076], ["O", "4c", 0.2398, 0.3871, 0.6173]], "relaxed_in": "r²SCAN+U (U = 1.7 eV on Mn)", "starting_structure": "a calculated one from the Materials Project"}, "ground_state": {"method": "r²SCAN+U", "program": "dft", "energy_above_hull_meV_per_atom": 0}, "notes_on_the_results": {"notes": ["By their coarse meshes of k-points, the list's energies can be several meV off.", "Its opposed Mn moments are equal, as in an antiferromagnet, and it counts as ferrimagnetic only because no symmetry relates their sites. Spins are opposed in all of the Mn1–Mn2 pairs at 3.82 Å and in none of the Mn1–Mn1 pairs at 5.32 Å. The pairs that O bridges at over 140° are Mn–O–Mn at 3.82 Å (172 to 173°), all opposed.", "This is the lowest state found from ten collinear starts. The list's distances and energies, per Mn, are from rougher runs with fewer k-points, on the structure relaxed from parallel spins. With the two compared states relaxed and with the full k-points, this state lies 6.0 meV per Mn below parallel spins. The list leaves out further states, from +21 up. In the list, the states at 0 and +11.3 are metals.", "This order ends lower than in the list, after a relaxation that strains the crystal by up to 2.4% and shifts atoms by up to 0.05 Å.", "The electrons with a U may settle in several states, and this is the lowest that a search found in this cell."]}}